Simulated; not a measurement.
{"formula": "Cs2SrPuO6", "space_group": "Fm-3m", "property": "effective masses", "method": {"name": "r²SCAN without spin–orbit coupling or phonons, as the bare bands' conductivity masses, averaged over each edge's carriers at 300 K", "program": "The DFT code and BoltzTraP2 26.3.1"}, "notes": ["The distance to the next band is the least at one k-point, among the states within 0.1 eV of the edge.", "Values are capped at 50 mₑ. A heavier mass is only rough, and the interpolation's noise can make it far too light.", "In reality an actinide's 5f bands are much changed by spin–orbit coupling and by correlation, which are left out, so the figures for any edge that is made of them are only a rough guide.", "The remaining notes are on the crystal's structure and ground state.", "The ground state's two gaps alone don't show whether spin–orbit coupling has inverted the bands.", "Where empty 5f levels set the gap, that in r²SCAN can be far narrower than a hybrid functional's, and we haven't tested it against measurement.", "With spin–orbit coupling a gap in r²SCAN is usually too narrow, unless the bands are inverted, so it needn't be nearer the real one than the gap without."], "caution": "Some of these results are doubtful; see the notes after them.", "values": {"electron_mass_mₑ": "over 50", "electron_density_of_states_mass_mₑ": 47, "effective_density_of_conduction_states_at_300_K_per_cm3": 8e+21, "conduction_bottom_at": "Γ", "distance_to_the_next_conduction_band_eV": 1.04, "hole_mass_mₑ": 12, "hole_density_of_states_mass_mₑ": 27, "effective_density_of_valence_states_at_300_K_per_cm3": 3.5e+21, "valence_top_at": "Γ", "distance_to_the_next_valence_band_eV": 0.0}, "structure": {"cell": {"a": 9.016}, "sites": [["Cs", "8c", 0.25, 0.25, 0.25], ["Sr", "4a", 0, 0, 0], ["Pu", "4b", 0.5, 0.5, 0.5], ["O", "24e", 0.2814, 0, 0]], "relaxed_in": "r²SCAN", "starting_structure": "a calculated one from the Alexandria database"}, "ground_state": {"method": "r²SCAN", "program": "dft", "energy_above_hull_meV_per_atom": 54, "magnetic_order": "none"}, "notes_on_the_results": {"notes": ["Electrons, whose edge lies at Γ: 1800 mₑ in all directions. Their density-of-states mass, with all bands and valleys, is 46.6 mₑ. At the edge's own wavevector, the next band lies 1.19 eV higher. Among the states within 0.1 eV of the edge, that vertical distance falls to about 1.04 eV.", "Three bands meet at the valence top, to within 5 meV.", "With spin–orbit coupling the conduction bottom is at L, so the electrons' masses may differ from these.", "The gap of these bands, 0.68 eV, is well under HSE06's with spin–orbit coupling, 1.92, so their edges may be other states than the real ones, or have other shapes."], "on_the_method": {"known_error": "We have no test on bands as narrow as its electrons' and holes', whose masses depend strongly on the functional, and whose real carriers often hop as small polarons."}}, "run_times": {"this_property": ["r²SCAN single point with band energies, 3 runs (10 atoms, 5×5×5 k-mesh): from 5 s (bands at 35 k-points) to 12 s (bands at 111 k-points) on 4 vCPUs (AMD EPYC), summing to 24 s.", "r²SCAN single point with band energies, 2 runs (10 atoms, 5×5×5 k-mesh, bands at 320 k-points): 11 to 14 s each on 16 vCPUs (AMD EPYC).", "BoltzTraP2, band interpolation and Boltzmann transport (10 atoms, 7 bands, 138 irreducible k-points): 6 s on 4 vCPUs (Intel Xeon).", "Together these used 8.7 vCPU-minutes."]}}